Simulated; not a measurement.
{"formula": "Cs3AcV2S8", "space_group": "P-3m1", "property": "Bader charges", "method": {"name": "r²SCAN+rVV10, with Bader's analysis of the density", "program": "our DFT code", "known_error": "In our tests on over 100 crystals, our DFT code's and VASP's mean charges of an element differed by 0.01 e in the median, and by about 0.3 e at most, in perchlorates, where our DFT code's match a calculation with all the electrons."}, "notes": ["Sites are numbered by element in the order of the structure's list, and are given only where an element's atoms differ by 0.05 e or more.", "A Bader charge is not an oxidation state: in a salt it's usually smaller, and in an alloy it also counts how the atoms share the space.", "Our own script averages the atoms' charges, and gives any maximum of the density on a bond between two like atoms of a non-metal or metalloid to those atoms.", "The values leave out spin–orbit coupling.", "The remaining notes are on the crystal's structure and ground state.", "The gap in r²SCAN+rVV10 is typically 20 to 30% too narrow, by our tests."], "structure": {"cell": {"a": 7.42, "c": 9.569}, "sites": [["Cs", "1a", 0, 0, 0], ["Cs", "2d", "1/3", "2/3", 0.3451], ["Ac", "1b", 0, 0, 0.5], ["V", "2d", "1/3", "2/3", 0.77], ["S", "2d", "1/3", "2/3", 0.9856], ["S", "6i", 0.1751, 0.8249, 0.6923]], "relaxed_in": "r²SCAN+rVV10", "starting_structure": "a calculated one from the Alexandria database"}, "values": {"mean_charges_e": {"Cs": 0.84, "Ac": 2.08, "V": 1.64, "S": -0.98}, "charges_of_unlike_sites_e": {"S1": -0.75, "S2": -1.06}, "mean_basin_volumes_Å3": {"Cs": 39.3, "Ac": 24.4, "V": 9.8, "S": 36.8}}, "ground_state": {"method": "r²SCAN+rVV10", "program": "our DFT code", "energy_above_hull_meV_per_atom": 74, "magnetic_order": "none"}, "run_times": {"this_property": ["Our DFT code, r²SCAN+rVV10 single point with Bader charges (14 atoms, 100 k-points): 68 s on 4 vCPUs (Intel Xeon)."]}}